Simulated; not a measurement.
{"formula": "TlHCO2", "space_group": "Pnna", "property": "point defect", "of": {"defect": "interstitial O"}, "method": {"name": "r²SCAN supercell at one k-point, searched from several starting structures in PBEsol, corrected for its size, and set against HSE06's band edges", "program": "VASP 6.6.1, with our DFT code for the band edges and the permittivity, and pydefect 0.10.1 for the correction"}, "notes": ["Charges from +2 to −2 were calculated, in a supercell of 80 atoms whose images lie 11.6 Å apart. There, at one mean-value k-point, away from Γ, VASP relaxed 16 defect structures with PBEsol, and then, with r²SCAN, the best at each charge that the defect held. A relaxation stops, often at its first step in the second functional, once it is predicted to gain under 4 meV more in the first or 8 meV in the second, and that gain is counted. One that runs out of steps may have up to 50 meV left. The size correction (after Kumagai and Oba) uses a static permittivity of 7 to 23 by axis.", "The band edges are HSE06's, by our DFT code, 4.4 eV apart. Aligned by the mean electrostatic potential, HSE06's valence-band top lies 0.42 eV below r²SCAN's, and its conduction-band bottom 0.26 eV above r²SCAN's, whose gap is 3.72 eV with the supercell's settings. These values leave out spin–orbit coupling, which narrows the ground state's gap by 0.26 eV. Unless it is said below, a deep level stays put while those edges move, so its depth changes by that edge's shift.", "Only its likeliest places were calculated, so a lower one may have been missed. Only the nearest neighbours are listed, so longer bonds may be left out.", "The remaining notes are on the crystal's structure and ground state.", "The gap in r²SCAN is typically 20 to 30% too narrow, by our tests.", "With spin–orbit coupling a gap in r²SCAN is usually too narrow, so it needn't be nearer the real one than the gap without."], "caution": "Some of these results are doubtful; see the notes after them.", "values": {"stable_charges": null, "transition_levels": null, "formation_energy_with_fermi_level_at_valence_band_top_eV": null, "formation_energy_with_fermi_level_in_mid_gap_eV": null}, "structure": {"cell": {"a": 6.759, "b": 7.926, "c": 5.814}, "sites": [["Tl", "4c", 0.25, 0, 0.2364], ["H", "4d", 0.6659, 0.25, 0.25], ["C", "4d", 0.8296, 0.25, 0.25], ["O", "8e", 0.0842, 0.6702, 0.592]], "relaxed_in": "r²SCAN", "starting_structure": "a calculated one from the Materials Project"}, "ground_state": {"method": "r²SCAN", "program": "our DFT code", "energy_above_hull_meV_per_atom": 106, "magnetic_order": "none"}, "notes_on_the_results": {"notes": ["The defect's levels aren't settled, since at a charge of +2 the whole cell rearranged. Started from the same rearrangement, the perfect supercell gains nothing that matters in PBEsol, so the rearrangement is the defect's own, and reaches too far for this cell.", "The study goes on without counting those runs of the defect, so none of the numbers below is settled. As the Fermi level rises through the gap, the defect's charge goes from +2 to 0, then −1, then −2. (+2/0) isn't settled: at a charge of +1, its electron might trap itself in so polar a crystal, and no distortion that would trap it was calculated. Whatever that state's energy, the charges +2 and 0 cross 0.59 eV above the valence-band top and 3.83 eV below the conduction-band bottom. The charge of 0 may not be stable at all, since the state at a charge of +1 may lie lower. (0/−1) isn't settled: it comes out 0.86 eV above the valence-band top and 3.55 eV below the conduction-band bottom, but would move towards the trapped hole's level by as much as that one is too deep. The crossing (0/−2) doesn't depend on that, and lies 1.50 eV above the valence-band top. (−1/−2) lies 2.14 eV above the valence-band top and 2.27 eV below the conduction-band bottom: its hole traps itself on a pair of O that were 2.28 Å apart. That comes from the closed shell's own orbital, counted from the band edge, which avoids the self-interaction that spreads such a carrier. This level moves with that edge, so HSE06's shift is no part of its depth.", "At a charge of −2, it has 1 C at 1.39 Å, and one O atom has moved 0.8 Å away from it. At a charge of 0, it has 1 C at 1.31 Å and 1 O at 1.46 Å, and one H atom has moved 1.0 Å away from it. At a charge of +2, it has 1 O at 1.44 Å, and one O atom has moved 1.8 Å towards it. At a charge of −1 the defect has the trapped hole. It is shared by two O, which close from 2.28 to 2.08 Å and hold 49% and 39% of its orbital.", "Formation energy, not settled: 2.29 eV with the Fermi level in mid-gap (2.54 eV at the valence-band top and −2.12 eV at the conduction-band bottom), with a chemical potential, counted from the element at 0 K, of −2.20 eV for O, in equilibrium with elemental C, solid H₂O from the Materials Project, solid Tl₂CO₃ from the Materials Project and solid TlHCO₃ (structure by analogy). By these energies the crystal can't form from H₂ and O₂ at 1000 K and 1 bar (−0.71 eV for H and −1.10 eV for O), so, of the growths that its competing phases allow, the one that needs the least of those gases is taken, whether or not it is the best. Where the energy is below zero, the defect would form until it had moved the Fermi level. These energies put the crystal 106 meV per atom above its competing phases of other formulas, so it is taken as level with them, which narrows the chemical potentials' range or fixes them.", "At a charge of −1 the defect can capture an electron from the conduction-band bottom, which frees 2.27 eV. Its luminescence isn't settled, since its levels aren't, so these numbers are only for information. The atoms then move, by 7.6 amu^½ Å in mass-weighted distance, and give 1.30 eV to phonons, so the emission peaks at 0.97 eV. Of that relaxation, 0.43 eV is the correction for the cell's size, mostly for the ions' polarisation beyond it. The motion and its forces are only those within the cell. By the forces that set off that motion, the phonons' mean energy is 72 meV, and so the Huang–Rhys factor is 18. That makes the band 0.72 eV wide at half its height in the cold, and 0.77 eV at 300 K. The two states' parabolas cross 0.18 eV up, which is the classical barrier to capture without light. Any error in HSE06's gap passes into these energies.", "At a charge of +2 at least one starting structure didn't settle, or rearranged the whole cell, and is left out.", "These further numbers aren't settled. Another state at a charge of +2 isn't counted, since the whole cell rearranged. A state at a charge of +1 isn't counted, since this method can't put a further, loosely held hole on the same footing as the trapped first one. If they are counted, then by r²SCAN's own states, at +2, +1, 0, −1 and −2, without the trapped one, (+2/0) lies 0.99 eV above the valence-band top, and the metastable (+2/+1) lies 1.67 eV above the valence-band top.", "The remaining notes are on the crystal's structure and ground state.", "The crystal's relaxation began in space group Pna2_1 with 20 atoms in the primitive cell, and ended within 0.03 Å of the higher symmetry of space group Pnna."], "on_the_method": {"known_error": "This sort of defect wasn't checked systematically, but donors' levels deeper than 0.1 eV were 0.4 eV from measured ones on average, and anion vacancies' 0.6 eV; formation energies were 0.5 eV off for Schottky and Frenkel pairs, nearly all in halides, and a like calculation of neutral oxygen vacancies was 0.8 eV off."}}, "run_times": {"this_property": ["Our DFT code, r²SCAN single point, 2 runs (20 atoms): 9 s (36 k-points) and 17 s (120 k-points) on 4 vCPUs (AMD EPYC).", "Our DFT code, HSE06 single point (20 atoms, 24 k-points): 33 s on 16 vCPUs (AMD EPYC).", "Our DFT code, r²SCAN single point with band energies (20 atoms, 64 k-points, bands at 4 k-points): 13 s on 4 vCPUs (AMD EPYC).", "Our DFT code, r²SCAN DFPT Γ-point phonons, permittivity and Born charges with their ground state (20 atoms, 36 k-points, further k-points of its own for the field's response): 43 s on 16 vCPUs (AMD EPYC).", "pydefect, finite-size charge corrections, 25 runs: 2 to 6 s each on 4 vCPUs, summing to 73 s.", "Its runs, timed or not, include those on the perfect crystal, and any on an element, but not those behind its hull of competing phases."]}}